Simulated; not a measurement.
{"formula": "CsIn3O5", "space_group": "Pnma", "property": "electric field gradients and quadrupole couplings", "method": {"name": "r²SCAN", "program": "dft", "known_error": "In our tests on 74 crystals, 83 quadrupole couplings of various elements lay typically 10% from the measured ones, and within 25% four times in five, though small ones can be far off."}, "notes": ["The gradients are for atoms at rest. Vzz is the tensor's principal value of largest size. A coupling is the size of eQVzz/h, for the isotope's tabulated quadrupole moment Q (Stone, IAEA, INDC(NDS)-0833, 2021). A site's number counts its element's sites in the structure's order.", "Spin–orbit coupling is left out, which can move the gradients at and beside In. In our tests it moved some heavy elements' by next to nothing, and Bi's in Bi₂Se₃ by over half.", "The remaining notes are on the crystal's structure and ground state.", "The gap of an oxide of Zn, Cd, In or tetravalent Sn in r²SCAN is often half the real one."], "caution": "Some of these results are doubtful; see the notes after them.", "structure": {"cell": {"a": 10.181, "b": 3.358, "c": 16.517}, "sites": [["Cs", "4c", 0.0345, 0.25, 0.121], ["In", "4c", 0.104, 0.25, 0.6652], ["In", "4c", 0.1861, 0.25, 0.3206], ["In", "4c", 0.3557, 0.25, 0.9903], ["O", "4c", 0.0251, 0.25, 0.4237], ["O", "4c", 0.2179, 0.25, 0.5578], ["O", "4c", 0.2283, 0.25, 0.8899], ["O", "4c", 0.3141, 0.25, 0.2205], ["O", "4c", 0.4266, 0.25, 0.7723]], "relaxed_in": "r²SCAN", "starting_structure": "a calculated one from the Materials Project"}, "values": {"sites": {"Cs": {"Vzz_1e21_V_per_m2": -9.72, "asymmetry": 0.04, "isotope": "133Cs", "quadrupole_coupling_size_MHz": 0.806, "highest_NQR_line_MHz": 0.173}, "In1": {"Vzz_1e21_V_per_m2": -10.9, "asymmetry": 0.97, "isotope": "115In", "quadrupole_coupling_size_MHz": 203, "highest_NQR_line_MHz": 31.1}, "In2": {"Vzz_1e21_V_per_m2": -6.46, "asymmetry": 0.53, "Vzz_axis": "along b", "isotope": "115In", "quadrupole_coupling_size_MHz": 121, "highest_NQR_line_MHz": 19.6}, "In3": {"Vzz_1e21_V_per_m2": 9.03, "asymmetry": 0.57, "Vzz_axis": "at 80° to its shortest bond (to O)", "isotope": "115In", "quadrupole_coupling_size_MHz": 169, "highest_NQR_line_MHz": 27.4}, "O1": {"Vzz_1e21_V_per_m2": 1.06, "asymmetry": 0.85, "isotope": "17O", "quadrupole_coupling_size_MHz": 0.658, "highest_NQR_line_MHz": 0.178}, "O2": {"Vzz_1e21_V_per_m2": -4.41, "asymmetry": 0.15, "isotope": "17O", "quadrupole_coupling_size_MHz": 2.73, "highest_NQR_line_MHz": 0.816}, "O3": {"Vzz_1e21_V_per_m2": -4.37, "asymmetry": 0.14, "isotope": "17O", "quadrupole_coupling_size_MHz": 2.7, "highest_NQR_line_MHz": 0.808}, "O4": {"Vzz_1e21_V_per_m2": -7.78, "asymmetry": 0.26, "isotope": "17O", "quadrupole_coupling_size_MHz": 4.82, "highest_NQR_line_MHz": 1.43}, "O5": {"Vzz_1e21_V_per_m2": -4.52, "asymmetry": 0.22, "isotope": "17O", "quadrupole_coupling_size_MHz": 2.8, "highest_NQR_line_MHz": 0.83}}}, "ground_state": {"method": "r²SCAN", "program": "dft", "energy_above_hull_meV_per_atom": 0, "magnetic_order": "none"}, "notes_on_the_results": {"notes": ["By Löwdin's projections, In1's p orbital along the axis of Vzz holds 0.41 electrons, and the two across it 0.38 each on average; In2's p orbital along the axis of Vzz holds 0.40 electrons, and the two across it 0.39 each on average; In3's p orbital along the axis of Vzz holds 0.38 electrons, and the two across it 0.40 each on average. These counts move charge from anions to cations, so they compare only between sites with like neighbours, and to about 0.03 electron. In our tests an imbalance of under 0.2 electron followed the gradient poorly.", "Where the asymmetry is near 1, Vzz's sign and axis say little."]}, "run_times": {"this_property": ["r²SCAN single point with electric field gradients (36 atoms, 72 k-points): 13 s on 16 vCPUs (AMD EPYC).", "r²SCAN single point (36 atoms, 72 k-points): 32 s on 16 vCPUs (AMD EPYC).", "Together these used 12 vCPU-minutes."]}}